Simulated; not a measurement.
{"formula": "Co2TaTe3", "space_group": "P2_1/m", "property": "magnetic ground state among collinear orders", "method": {"name": "r²SCAN+rVV10", "program": "dft", "known_error": "On metals of V to Ni other than oxides and halides in our tests, it told rightly whether a magnet has a net moment or is an antiferromagnet in 82 of 96, made strong magnets' net moments 14% too large on average, and gave moments to 13 of 22 that have no magnetic order. Its competing phases and elements may have used any of our builds. Put on one zero, their energies agreed within 0.13 meV per atom in nine of ten, but about one magnetic run in fifty ended in another state."}, "notes": ["The moments are spins alone, and a site's is that within a sphere whose radius is about 0.4 of its atom's shortest bond.", "A label such as Co1 counts that element's sites, in the structure's order.", "The values with spin–orbit coupling rest on a further run, with no atom moved and the spins started along c. All the others leave it out.", "Plain r²SCAN's moments in the antiferromagnetic metals that we tested were about right where the measured ones are large, but 1 to 2 μB too high where those are about 2 μB or less. Plain r²SCAN also gives moments, small or large, to many metals that have no magnetic order.", "r²SCAN puts the magnetic metals Cr, Fe and Co too low in energy beside many of their compounds, so this crystal's energy above the hull may be too high."], "caution": "Some of these results are doubtful; see the notes after them.", "values": {"magnetic_order": "antiferromagnetic", "kind_of_order_is_decided_in_this_method": false, "net_moment_μB_per_formula_unit": 0.0, "site_moments_μB": {"Co1": [1.1, -1.1], "Co2": [1.63, -1.63], "Ta": [0.12, -0.12]}, "with_spin_orbit": {"sizes_of_spin_moments_μB": {"Co": {"from": 1.09, "to": 1.63}}}, "without_it_on_the_same_k_points": {"sizes_of_spin_moments_μB": {"Co": {"from": 1.1, "to": 1.64}}}, "list_of_orders": [{"order": "the ground state's order (spins opposed in none of the Co1–Co1 pairs at 2.52 Å, none of the Co2–Co2 pairs at 2.58 Å, all of the Co1–Co2 pairs at 4.01 Å and none at 6.34 Å)", "energy_meV_per_magnetic_atom": -2.1}, {"order": "spins opposed in none of the Co1–Co1 pairs at 2.52 Å, none of the Co2–Co2 pairs at 2.58 Å, all of the Co1–Co2 pairs at 4.01 Å and all at 6.34 Å", "energy_meV_per_magnetic_atom": -0.7}, {"order": "parallel spins", "energy_meV_per_magnetic_atom": 0}, {"order": "spins opposed in all of the Co1–Co1 pairs at 2.52 Å, none of the Co2–Co2 pairs at 2.58 Å, none of the Co1–Co2 pairs at 4.01 Å and none at 6.34 Å (0.4 to 1.7 μB on Co)", "energy_meV_per_magnetic_atom": 59}]}, "structure": {"cell": {"a": 7.576, "b": 3.743, "c": 10.224, "beta": 108.69}, "sites": [["Co", "2e", 0.0294, 0.25, 0.4282], ["Co", "2e", 0.5894, 0.25, 0.0832], ["Ta", "2e", 0.2006, 0.25, 0.6983], ["Te", "2e", 0.5772, 0.25, 0.8286], ["Te", "2e", 0.7296, 0.25, 0.4998], ["Te", "2e", 0.9485, 0.25, 0.1645]], "relaxed_in": "r²SCAN+rVV10", "starting_structure": "a calculated one from the Alexandria database"}, "ground_state": {"method": "r²SCAN+rVV10", "program": "dft", "energy_above_hull_meV_per_atom": 62}, "notes_on_the_results": {"notes": ["By their coarse meshes of k-points, the list's energies can be several meV off.", "The magnetic order is undecided, since the lowest states are too close to rank with confidence. One of them has a net moment of 2.5 μB per formula unit, and the values are for another. Spins are parallel out to 3.74 Å, and opposed in all of the Co1–Co2 pairs at 4.00 Å and in all at 5.25 Å.", "This is the lowest state found from 31 collinear starts. The list's distances and energies, per Co, are from rougher runs with fewer k-points, on the structure relaxed from parallel spins. With the two compared states relaxed and with the full k-points, this state lies 3.8 meV per Co below parallel spins. The list leaves out further states, from +3.2 up."]}}